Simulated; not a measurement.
{"property": "binding of a point defect to a dislocation", "host": "Si", "host_structure": "diamond-cubic", "dislocation": "Frank partial of vacancy type", "burgers_vector": "1/3⟨111⟩, 3.14 Å long", "line": "⟨110⟩", "fault_plane": "{111}", "form": "5/7 ring, with every atom fourfold (rings as seen along the line), which in r²SCAN lies 0.07 eV/Å above the lowest form found", "defect": "interstitial Ar", "series": ["Interstitials at the Frank partial of vacancy type in Si, by defect", "Interstitial Ar at the dislocations of Si, by dislocation", "Interstitial Ar at the Frank partial of vacancy type in diamond-cubic elements, by host"], "definition": "The defect's energy in the perfect crystal less that at its best place found at the core, each over the same cell without it, so that a positive value means attraction. The defect is defined by the atoms added and removed, and may take any shape. The main value has the Fermi level at the middle of each method's own gap, and on each side the charge that HSE06 makes stable there, among those found. The cores' own bands keep their filling.", "cell": "A periodic cell of 616 atoms, 15.4 Å long along the line, has two straight dislocations of opposite sign, joined by a ribbon of intrinsic stacking fault. Each lies 16 Å from the nearest other, and the cell was strained to cancel its mean stress, except along the line. One dislocation takes the defect.", "method": "Plane-wave PAW DFT in our DFT code, at 0 K, with no vibrations or spin–orbit coupling. Every run has a cutoff of 330 eV (the middle of its fade, and below the program's default for many elements) and Gaussian smearing of 0.01 eV. r²SCAN relaxed the structures, at its own lattice. The values in HSE06 and a dielectric-dependent r²SCAN hybrid (8.5% exact exchange, which is 1/ε∞ in r²SCAN) are single points on those. Each supercell's energy follows our DFT code's search for lower electronic states, magnetic ones included. The reference is a perfect supercell of 576 atoms with the same length along the line. Forces are under 0.02 eV/Å, at the k-point (¼, ¼, ¼). Charged cells have Kumagai and Oba's correction, with r²SCAN's static permittivity (a mean of 11.7), and the two cells are aligned by the potential at the atoms farthest from the cores. A charge counts only where our own test finds its carriers bound to the defect, and not spread through the cell or along a core. A carrier that only a hybrid's own relaxation would trap is missed.", "search": "At the core the learned potential PET-MAD made 96 relaxations, from unlike hollows and other places and from random leaps. At each charge of the main search another learned potential relaxed 76 starts. DFT relaxed 15 structures: the lowest of those, and at other charges its own lowest. The perfect crystal was searched likewise, with 14 in DFT.", "known_errors": "This kind of calculation missed its small check against measurements. In Si, r²SCAN binds neutral O 44% and neutral B 90% more strongly than measured, and neutral Au 53% more weakly, though measurements average over sites. A weaker check of sites, mostly against images of nitride alloys, passed with 9 of 10: in eight cases in GaN, AlN and diamond (four from one experiment) r²SCAN puts the solute on the observed side of the core, as its size alone would, and in GaN it picks the dislocation that gathers more Al, but not the one that gathers more Mg. Binding energies in other hosts, and the charge levels, are unchecked. In 15 repeats, a cell with 1.8 times the atoms changed r²SCAN's binding by 0.025 eV (3%) on average, and by up to 0.08 eV (20%) for a charged dopant in GaAs. In 5, a longer line changed it by 0.016 eV (1%) on average. In 29 random cases, two searches from different seeds, one twice as wide and neither with exchanges of atoms, gave main values within 0.05 eV in 25. For a vacancy and an interstitial in SiC they differed by 0.6 and 0.7 eV (19 and 66%). In 6 cases the energy at some charge differed by over 0.1 eV, so the other charges and the levels are less sure. On 67 bindings in 14 semiconductors, r²SCAN in VASP differed by 0.024 eV (2%) on average, and at most by 0.18 eV (43%), for Cu in InP. That leaves out five in which VASP ended in another spin state, and those in which it gave no value. In 58 tests of r²SCAN, PBEsol and RPBE on small cells, these settings gave forces within 0.5% of those at 600 eV with the default cores.", "charge": {"at_the_core": 1, "in_the_perfect_crystal": 0}, "binding_energy_eV": {"r²SCAN": 2.75, "HSE06": 2.54, "dielectric-dependent r²SCAN hybrid": 2.76}, "agreement": "All find attraction. They span 0.22 eV, or 8% of their mean size.", "by_charge": {"+2": {"r²SCAN at the core": "leaves holes in a band", "r²SCAN in the perfect crystal": "4 Si at 2.40–2.95 Å, 0.0 μB, and metastable, as freeing carriers to a band gains 0.12 eV"}, "+1": {"r²SCAN at the core": "4 Si at 2.61–3.17 Å, 1.0 μB", "r²SCAN in the perfect crystal": "3 Si at 2.34–2.90 Å, 1.0 μB", "binding_eV": {"r²SCAN": 2.93, "HSE06": 2.83}}, "0": {"r²SCAN at the core": "4 Si at 2.60–3.17 Å, 0.0 μB", "r²SCAN in the perfect crystal": "10 Si at 2.55–2.83 Å, 0.0 μB", "binding_eV": {"r²SCAN": 2.78, "HSE06": 2.53}}, "−1": {"r²SCAN at the core": "10 Si at 2.81–3.44 Å, 1.0 μB", "r²SCAN in the perfect crystal": "5 Si at 2.55–3.11 Å, 1.0 μB", "binding_eV": {"r²SCAN": 3.08, "HSE06": 3.02}}, "−2": {"r²SCAN at the core": "11 Si at 2.90–3.56 Å, 0.0 μB, but not stable while the clean core is neutral, so the core itself may hold these carriers", "r²SCAN in the perfect crystal": "8 Si at 2.70–3.20 Å, 0.0 μB, and metastable, as freeing carriers to a band gains 0.11 eV"}}, "charge_levels": {"about": "Transitions between the charges that count, in eV above the perfect crystal's valence edge, so with no shallow, hydrogen-like ones. HSE06 has only the charges that r²SCAN makes stable, or nearly so, in or near its gap, at the core or in the crystal. The core's are given only within the window in which the clean core stays neutral, as judged by the clean array's bands and by opening a bond to trap two carriers.", "r²SCAN": {"crystal's_gap": 0.77, "in_the_perfect_crystal": {"+1/0": 0.21, "0/−1": 0.75}, "window": [0.15, 0.54], "at_the_core": {"+1/0": 0.36, "0/−1": 0.44}, "binding_eV_with_the_Fermi_level_at_the_window's_ends": [2.93, 2.88]}, "HSE06": {"crystal's_gap": 1.15, "in_the_perfect_crystal": {"+2/+1": 0.14, "+1/0": 0.29}, "window": [0.17, 0.92], "at_the_core": {"+1/0": 0.58, "0/−1": 0.73}, "binding_eV_with_the_Fermi_level_at_the_window's_ends": [2.83, 2.72]}}, "by_place": {"about": "r²SCAN's binding at each unlike place that it relaxed, with the charge 0 there and in the perfect crystal.", "columns": ["x from the core's middle (Å)", "y", "the clean site's volume (% over the crystal's)", "nearest atoms", "binding (eV)"], "rows": [[1.0, -2.0, 2.1, "4 Si at 2.60–3.17 Å", 2.78], [2.5, 0.3, 6.4, "11 Si at 2.85–3.48 Å", 2.77], [2.5, 1.3, 5.7, "8 Si at 2.74–3.41 Å", 2.65], [0.2, -2.1, 1.0, "9 Si at 2.58–3.21 Å", 2.63]]}, "structures_in_r²SCAN": {"about": "Of the main states. Atoms are given in Å from the guest, with z along the line, and at the core y normal to {111}. The crystal's nearest neighbours are 2.36 Å apart. An interstitial's clean site is the six nearest atoms of the clean cell. A Löwdin charge depends on its basis, and suits only a comparison of the two places.", "clean_core": {"period_ang": 3.85, "in_7.70_ang_of_line": {"rings_of_3_4_5_or_7_atoms": {"5": 4, "7": 6}, "atoms_without_their_four_usual_neighbours": {}}, "shortest_and_longest_bonds_ang": {"Si–Si": [2.26, 2.56]}, "least_and_greatest_bond_angle_deg": [85, 134]}, "at_the_core": {"ang_from_the_core's_middle": 2.2, "side": "away from the extra half-plane (stretched)", "clean_site's_Voronoi_volume_percent_over_the_crystal's": 2.1, "electron's_potential_energy_at_the_clean_site_over_the_far_atoms'_eV": -0.17, "nearest_atoms": "4 Si at 2.61–3.17 Å", "host_atoms_that_moved_over_0.3_bonds": 2, "Lowdin_charge_e": 0.18, "moment_added_to_the_cell_muB": 1.0, "guest's_Hirshfeld_moment_muB": 0.01, "charge_correction_eV": 0.06, "atoms": ["Ar 0.00 0.00 0.00", "Si 0.72 -2.46 -0.46", "Si -1.22 2.21 -1.79", "Si 1.03 2.72 -1.21", "Si -1.30 1.90 2.17", "Si 0.79 1.16 2.97", "Si 1.85 2.44 1.18", "Si -2.68 0.23 -1.99", "Si -1.57 -2.99 -0.26", "Si 1.86 -2.37 1.57", "Si -2.87 0.15 1.87", "Si 0.63 -1.41 3.35", "Si -1.88 3.19 0.20", "Si 1.82 -2.20 -2.46", "Si -2.63 -2.16 1.71", "Si -2.59 -2.11 -2.16", "Si 2.00 1.75 -2.99", "Si -4.00 0.63 -0.10"]}, "in_the_perfect_crystal": {"nearest_atoms": "10 Si at 2.55–2.83 Å", "host_atoms_that_moved_over_0.3_bonds": 0, "Lowdin_charge_e": 0.3, "moment_added_to_the_cell_muB": 0.0, "relaxation_volume_from_the_cell's_pressure_ang3": 25.0, "atoms": ["Ar 0.00 0.00 0.00", "Si -2.40 -0.85 0.00", "Si 0.01 2.55 0.00", "Si 1.21 -0.85 2.07", "Si 1.21 -0.85 -2.07", "Si -2.30 1.63 0.00", "Si 1.16 1.63 1.99", "Si 1.16 1.63 -1.99", "Si -1.15 -1.64 1.99", "Si -1.15 -1.64 -1.99", "Si 2.31 -1.63 0.00"]}}, "run_times": ["r²SCAN relaxation of the host alone in the dipole's cell, with a search for lower electronic states, in our DFT code (616 atoms): 462 s on 32 vCPUs (AMD EPYC).", "a search of a defect's sites and shapes, with the learned potential PET-MAD, 2 runs (576 to 616 atoms): 258 to 264 s each on 16 vCPUs (AMD EPYC, Intel Xeon).", "r²SCAN relaxation of the defect in the dipole's cell, with a search for lower electronic states, in our DFT code, 15 runs (617 atoms): 30 to 173 s each on one H100.", "relaxations with a learned potential, and not DFT, 10 runs (577 to 617 atoms): 4 to 18 s each on one shared H100.", "r²SCAN relaxation of the host after the guest has left, in the dipole's cell, with a search for lower electronic states, in our DFT code, 8 runs (616 atoms): 31 to 41 s each on one H100.", "HSE06 single point of the defect in the dipole's cell, with a search for lower electronic states, in our DFT code, 4 runs (617 atoms): 53 to 57 s each on one H100.", "HSE06 single point of the host alone in the dipole's cell, with a search for lower electronic states, in our DFT code (616 atoms): 51 s on one H200.", "r²SCAN relaxation of carriers that the clean core traps, in the dipole's cell, with a search for lower electronic states, in our DFT code, 2 runs (616 atoms): 401 to 707 s each on 32 vCPUs (AMD EPYC).", "dielectric-dependent r²SCAN hybrid single point of the defect in the dipole's cell, with a search for lower electronic states, in our DFT code (617 atoms): 69 s on one H100.", "dielectric-dependent r²SCAN hybrid single point of the host alone in the dipole's cell, with a search for lower electronic states, in our DFT code (616 atoms): 67 s on one H200.", "r²SCAN relaxation of the host alone in the perfect supercell, with a search for lower electronic states, in our DFT code (576 atoms): 321 s on 32 vCPUs (AMD EPYC).", "r²SCAN relaxation of the defect in the perfect supercell, with a search for lower electronic states, in our DFT code, 14 runs (577 atoms): 27 to 116 s each on one H100.", "HSE06 single point of the defect in the perfect supercell, with a search for lower electronic states, in our DFT code, 5 runs (577 atoms): 46 to 53 s each on one H100.", "HSE06 single point of the host alone in the perfect supercell, with a search for lower electronic states, in our DFT code (576 atoms): 47 s on one H100.", "dielectric-dependent r²SCAN hybrid single point of the defect in the perfect supercell, with a search for lower electronic states, in our DFT code (577 atoms): 67 s on one H100.", "dielectric-dependent r²SCAN hybrid single point of the host alone in the perfect supercell, with a search for lower electronic states, in our DFT code (576 atoms): 56 s on one H200."]}